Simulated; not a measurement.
{"formula": "SrMg2Bi2", "space_group": "P-3m1", "property": "point defect", "of": {"defect": "interstitial Sr"}, "method": {"name": "HSE06 supercell at one k-point, with the atoms held where r²SCAN+rVV10 left them after a search in PBEsol, and corrected for its size", "program": "VASP 6.6.1, with our DFT code for the band gap and the permittivities, and pydefect 0.10.1 for the correction"}, "notes": ["Charges from +2 to 0 were calculated, in a supercell of 50 atoms whose images lie 11.5 Å apart. There, at one mean-value k-point, away from Γ, VASP relaxed six defect structures with PBEsol, and then, with r²SCAN+rVV10, the best at each charge that the defect held. A relaxation stops, often at its first step in the second functional, once it is predicted to gain under 4 meV more in the first or 8 meV in the second, and that gain is counted. One that runs out of steps may have up to 50 meV left. The size correction (after Kumagai and Oba) uses a static permittivity of 15.0 to 16.3 by axis.", "Only its likeliest places were calculated, so a lower one may have been missed. Only the nearest neighbours are listed, so longer bonds may be left out.", "A shallow level's depth isn't the hybrid's own, since the model takes its mass and permittivity from the study in r²SCAN.", "The remaining notes are on the crystal's structure and ground state.", "The ground state's two gaps alone don't show whether spin–orbit coupling has inverted the bands.", "Without spin–orbit coupling, the gap in r²SCAN+rVV10 of a compound of Pb, Bi or Po can be far wider than the real one, as it is in PbTe and Bi₂Te₃.", "With spin–orbit coupling a gap in r²SCAN+rVV10 is usually too narrow, unless the bands are inverted, so it needn't be nearer the real one than the gap without."], "caution": "Some of these results are doubtful; see the notes after them.", "structure": {"cell": {"a": 4.798, "c": 7.936}, "sites": [["Sr", "1a", 0, 0, 0], ["Mg", "2d", "1/3", "2/3", 0.3742], ["Bi", "2d", "1/3", "2/3", 0.7467]], "relaxed_in": "r²SCAN+rVV10", "starting_structure": "a calculated one from the Materials Project"}, "values": {"host_band_gap_eV": 1.13, "stable_charges": [2, 1, 0], "further_charges_may_be_stable": true, "transition_levels": [{"charges": "+2/+1", "above_valence_band_eV": 1.11, "below_conduction_band_eV": 0.02, "kind": "shallow donor"}, {"charges": "+1/0", "above_valence_band_eV": 1.13, "below_conduction_band_eV": 0.0, "kind": "shallow donor"}]}, "ground_state": {"method": "r²SCAN+rVV10", "program": "our DFT code", "energy_above_hull_meV_per_atom": 0, "magnetic_order": "none"}, "notes_on_the_results": {"notes": ["VASP then ran HSE06 on two of the defect's structures and on the perfect cell, with the atoms held. Those are the states that were stable in r²SCAN or might become so, and the hybrid hasn't tested any other charge. The valence-band top is the perfect cell's highest level, moved by r²SCAN's step from its k-point to the true top, and the gap of 1.1 eV is HSE06's by our DFT code. These values leave out spin–orbit coupling, which narrows the ground state's gap by 0.57 eV.", "As the Fermi level rises through the gap, the defect's charge goes from +2 to +1, then 0. (+2/+1) is shallow: no deeper state of its electron was found, and a hydrogen-like model with a calculated band mass of 0.089 free-electron masses binds it by roughly 0.02 eV. (+1/0) is shallow: no deeper state of its electron was found, and a hydrogen-like model with a calculated band mass of 0.089 free-electron masses binds it by under 0.01 eV. No negative state was found to be stable in the gap.", "Counting from the valence-band top, the study from r²SCAN+rVV10's energies, in the same gap, has (+2/+1) shallow, about 0.02 eV from the conduction-band bottom by a hydrogen-like model; (+1/0) shallow, under 0.01 eV from the conduction-band bottom by a hydrogen-like model.", "At a charge of +2, it has 6 Mg at 3.22 Å, 6 Bi at 3.36 Å and 2 Sr at 4.04 Å.", "In HSE06 some of the charge is in a band at a charge of +1, so that state is left out.", "No run was made at a negative charge, since the search stops where PBEsol shows no level of the defect's own for more electrons, so such a state isn't ruled out.", "These further numbers aren't settled. A state at a charge of +1 isn't counted, since some of the charge is in a band. If it is counted, then by HSE06's own states, at +2 and +1, (+2/+1) lies 0.24 eV below the conduction-band bottom. The energy of so spread an electron depends on the cell. At its one k-point, the perfect crystal's lowest empty level lies 0.30 eV above the conduction-band bottom, and the electron gains up to 0.08 eV by exchange with itself."], "on_the_method": {"known_error": "This sort of defect wasn't checked systematically, but donors' levels deeper than 0.1 eV were 0.3 eV from measured ones on average, and anion vacancies' 0.5 eV."}}, "run_times": {"this_property": ["Our DFT code, r²SCAN single point, 2 runs (5 atoms): 4 s (75 k-points) and 8 s (288 k-points) on 4 vCPUs (AMD EPYC).", "Our DFT code, r²SCAN single point with band energies, 2 runs (5 atoms, 75 k-points): 6 s (bands at 19 k-points) and 8 s (bands at 68 k-points) on 4 vCPUs (AMD EPYC).", "Our DFT code, HSE06 single point with band energies (5 atoms, 144 k-points, bands at 1 k-point): 36 s on 16 vCPUs (AMD EPYC).", "Our DFT code, r²SCAN single point with band energies (5 atoms, 144 k-points, bands at 4 k-points): 7 s on 4 vCPUs (AMD EPYC).", "Our DFT code, r²SCAN DFPT Γ-point phonons, permittivity and Born charges with their ground state (5 atoms, 196 k-points, 847-point k-mesh for the density and further k-points of its own for the field's response): 48 s on 16 vCPUs (AMD EPYC).", "pydefect, finite-size charge corrections, 7 runs: 2 s each on 4 vCPUs (AMD EPYC), summing to 14 s.", "Its runs, timed or not, include those on the perfect crystal, and the semilocal search for the defect's structures."]}}